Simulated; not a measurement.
{"formula": "Hg3Se2Br2", "space_group": "C2/m", "property": "an insulator's band gap by Slater's half-occupation idea, a semilocal stand-in for GW", "method": {"name": "the DFT-1/2 method, starting from the crystal as relaxed in r²SCAN+rVV10", "program": "VASP 6.6.1; Quantum ESPRESSO 7.5 for the free atoms' tabulated potentials", "run_in": "PBEsol-1/2", "in_general": "Ferreira, Marques and Teles's method (2008) adds to PBEsol the change in an atom's potential on losing half an electron, cut off to give the widest gap. It is self-consistent, without spin–orbit coupling. Against Tran and Blaha's measured gaps (2017), ours average 0.3 eV too wide for 32 semiconductors (at worst 1.0), and too narrow for five wide-gap oxides (0.5), seven wide-gap halides (1.0), and copper(I) oxide and halides (0.9). Quantum ESPRESSO's atomic code gives that change in the potential, and VASP the levels. Our own scripts trim the change, add it to the PAW data, choose the shells and radii, and find the band edges.", "caveats": ["Its base functional and its rule for d shells were kept here partly because the alternatives overshot measured gaps further, and this crystal may have been among those compared."]}, "caution": "Some of these results are doubtful; see the notes after them.", "values": {"band_gap_in_PBEsol-1/2_in_eV": 2.41, "excess_of_the_least_direct_gap_over_the_band_gap_in_PBEsol-1/2_in_eV": 0.07}, "structure": {"cell": {"a": 17.515, "b": 9.339, "c": 9.889, "beta": 90.53}, "sites": [["Hg", "4e", 0.25, 0.25, 0], ["Hg", "4g", 0, 0.2382, 0], ["Hg", "4i", 0.2262, 0, 0.2842], ["Hg", "4i", 0.4723, 0, 0.7263], ["Hg", "8j", 0.1231, 0.224, 0.7044], ["Se", "8j", 0.0202, 0.232, 0.2535], ["Se", "8j", 0.2334, 0.268, 0.2538], ["Br", "4i", 0.1173, 0, 0.5057], ["Br", "4i", 0.1272, 0, 0.9764], ["Br", "4i", 0.3762, 0, 0.4718], ["Br", "4i", 0.3768, 0, 0.0259]], "relaxed_in": "r²SCAN+rVV10", "starting_structure": "a measured one from the Crystallography Open Database"}, "notes_on_the_results": {"notes": ["Band gap in PBEsol-1/2, by VASP, on the structure that r²SCAN+rVV10 gave: 2.41 eV, indirect, from the zone-boundary point k = (1, 0, 0) to Γ. The least direct gap is 2.48 eV, at Γ. Here k is in the reciprocal axes of the conventional cell.", "In plain PBEsol, the valence top's projection on the atoms' orbitals is 54% Br p, 23% Se p and 16% Hg d. Se 4p held at least a quarter of the top at a later stage, once another shell had been corrected. Half an electron was taken from each of Br 4p and Se 4p.", "The radii were scanned on a coarser k-mesh, where plain PBEsol gives a gap of 1.28 eV. Each shell was scanned with the other kept shells corrected. With Br 4p's potential cut off at 1.79, 2.09 and 2.45 Å, the gap is 2.33, 2.41 and 2.33 eV, against 1.46 without it, so 2.09 Å was taken. With Se 4p's potential cut off at 1.50, 1.76 and 2.06 Å, the gap is 2.35, 2.41 and 2.33 eV, against 2.16 without it, so 1.75 Å was taken, at the peak of a curve through those.", "With the correction, Hg 5d holds 24% of the top on that mesh, short of the quarter from which a shell is corrected. Correcting it too would give 2.66 eV there, in place of 2.41. That threshold is only a convention, and a like crystal may fall on its other side.", "With the correction, the projection is 40% Br p, 26% Se p and 24% Hg d at the valence top, and 32% Se p, 29% Hg s, 16% Hg d and 14% Se s at the conduction bottom.", "Band gap in r²SCAN+rVV10 itself, by our DFT code in the ground state: 1.75 eV, indirect, from the zone-boundary point k = (1, 0, 0) to Γ."]}, "run_times": {"this_calculation": ["VASP, PBEsol-1/2 ground state and band-edge search, with the coarser runs that choose the correction (28 atoms, 18 k-points): 61 min on 16 vCPUs (AMD EPYC)."]}}